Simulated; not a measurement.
{"formula": "MgNi6Zn6", "space_group": "Immm", "property": "Bader charges", "method": {"name": "r²SCAN, with Bader's analysis of the density", "program": "our DFT code", "known_error": "In our tests on over 100 crystals, our DFT code's and VASP's mean charges of an element differed by 0.01 e in the median, and by about 0.3 e at most, in perchlorates, where our DFT code's match a calculation with all the electrons."}, "notes": ["Sites are numbered by element in the order of the structure's list, and are given only where an element's atoms differ by 0.05 e or more.", "A Bader charge is not an oxidation state: in a salt it's usually smaller, and in an alloy it also counts how the atoms share the space.", "Our own script averages the atoms' charges, and gives any maximum of the density on a bond between two like atoms of a non-metal or metalloid to those atoms.", "Electrons between the atoms, as in an electride, count as an atom's unless the density has a maximum there."], "structure": {"cell": {"a": 4.881, "b": 8.072, "c": 8.433}, "sites": [["Mg", "2a", 0, 0, 0], ["Ni", "4h", 0, 0.2654, 0.5], ["Ni", "8k", 0.25, 0.25, 0.25], ["Zn", "4g", 0, 0.3327, 0], ["Zn", "4i", 0, 0, 0.3458], ["Zn", "4j", 0.5, 0, 0.1878]], "relaxed_in": "r²SCAN", "starting_structure": "a calculated one from the Alexandria database"}, "values": {"mean_charges_e": {"Mg": 1.63, "Ni": -0.37, "Zn": 0.1}, "charges_of_unlike_sites_e": {"Zn1": 0.11, "Zn2": 0.16, "Zn3": 0.02}, "mean_basin_volumes_Å3": {"Mg": 6.0, "Ni": 13.0, "Zn": 13.7}}, "ground_state": {"method": "r²SCAN", "program": "our DFT code", "energy_above_hull_meV_per_atom": 82, "magnetic_order": "none"}, "run_times": {"this_property": ["Our DFT code, r²SCAN single point with Bader charges (13 atoms, 540 k-points): 13 s on 16 vCPUs (AMD EPYC)."]}}